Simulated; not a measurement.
{"formula": "Ta2PdSe6", "space_group": "C2/m", "property": "band gap", "method": {"name": "HSE06, without phonons or spin–orbit coupling, but for the values that name the coupling", "program": "dft", "known_error": "In our tests HSE06 closed several narrow gaps, of up to 0.3 eV, and an optical one of 0.75 eV. A zero can also be false where the real crystal has a lower symmetry."}, "notes": ["The calculation keeps the crystal's symmetry, so it could miss a gap that needs orbitals or charges to order, or atoms to pair."], "structure": {"cell": {"a": 12.609, "b": 3.386, "c": 10.506, "beta": 116.42}, "sites": [["Pd", "2a", 0, 0, 0], ["Ta", "4i", 0.3194, 0, 0.709], ["Se", "4i", 0.0082, 0, 0.2386], ["Se", "4i", 0.217, 0, 0.1264], ["Se", "4i", 0.3401, 0, 0.4602]], "relaxed_in": "r²SCAN+rVV10", "starting_structure": "a calculated one from the Materials Project"}, "values": {"band_gap_eV": 0.0, "band_gap_with_spin_orbit_eV": 0.0}, "measured": ["Measured: band gap 0 eV (a metal, no gap)."], "ground_state": {"method": "r²SCAN+rVV10", "program": "dft", "energy_above_hull_meV_per_atom": 0, "band_gap_eV": 0.0, "band_gap_with_spin_orbit_eV": 0.0, "magnetic_order": "none"}, "notes_on_the_results": {"notes": ["The valence and conduction bands overlap, by at least 0.34 eV.", "When HSE06 is made self-consistent with spin–orbit coupling, any gap is still under 0.05 eV."]}, "run_times": {"this_property": ["HSE06 single point with band energies (9 atoms, 108 k-points, bands at 8 k-points): 3.3 min on 16 vCPUs (AMD EPYC).", "HSE06 single point (9 atoms, 108 k-points): 97 s on 16 vCPUs (AMD EPYC).", "HSE06+SOC single point with band energies (9 atoms, 108 k-points, bands at 3 k-points): 13 min on 32 vCPUs (Intel Xeon).", "Together these used 8.1 vCPU-hours."]}}